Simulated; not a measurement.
{"pair": "Sc–Xe", "atomic_numbers": [21, 54], "series": ["Short-range repulsion between Sc and another atom", "Short-range repulsion between Xe and another atom"], "about": "The energy of two neutral atoms as they're pushed together, over that of the separate atoms in the same method. It sets how an ion scatters and slows in plasma etching, sputtering and implantation. Each value is that of the lowest electronic state found with the nuclei at rest. A real collision can be too fast to stay in that state, and can eject electrons, and in a solid the neighbours change the last few eV.", "method": "All-electron calculations in PySCF, spin-unrestricted, with scalar relativity (spin-free X2C), Gaussian nuclei, density fitting and no spin–orbit coupling. The basis is Dyall's uncontracted all-electron triple-zeta one, to which we added even-tempered diffuse functions, and d and f functions in its gaps. It has no counterpoise correction. Of the functionals, r²SCAN is the main one, and only ωB97M-V has a term for dispersion.", "search": "At each distance r²SCAN searched the spins and the numbers of filled σ, π, δ and φ orbitals, in the like double-zeta basis, with real orbitals and the symmetry C2v. It moved one electron at a time, tried the neighbouring distances' configurations and orbitals, and tried opposite spins on the two atoms. The other methods ranked up to twelve of its configurations within 2 eV of its lowest, in that basis. Its own lowest few and each of theirs were then run in the triple-zeta basis, where each method gives its lowest. They all start from r²SCAN's orbitals, so they can miss a state that it puts higher or lacks, as where Hartree–Fock would part the two spins further, or slide into another of the same symmetry. No solution's stability was tested, so one may be a saddle point, and too high. For each free atom, up to eight within 2 eV were run in every method. A d-block atom was also run from every high-spin filling of its s and d orbitals, and of their hybrids. Under about 100 eV, Hartree–Fock then made a like search of its own for the pair, and gives the lower of its two results. MP2 and CCSD(T) weren't run on that search's states.", "correlated_methods": "CCSD(T) is unrestricted MP2 in the triple-zeta basis, plus the difference between CCSD(T) and MP2 in the double-zeta one, without its highest empty orbitals. For the pair it's the lowest over the configurations that are lowest in r²SCAN, ωB97M-V or MP2. A run with an amplitude over 0.6 has broken down, and isn't counted, for the pair or for an atom. CCSD(T) also needs the same Hartree–Fock determinant in both bases. So under 100 eV it isn't given where a jump in the difference between their MP2 correlation energies suggests otherwise, as at about 0.2% of points. MP2 and CCSD(T) correlate the outer 29 of the 75 electrons, and are given only at distances where a gap still lies between those and the rest. In MP2 tests of four heavy pairs that freeze shallow shells, that raised the repulsion by up to 4% at 20 to 110 eV, and by up to 16% at a few eV.", "formulas": "ZBL, Kr–C and Molière aren't calculations of this pair. They're the general screened Coulomb formulas that simulators of sputtering and implantation use, with the last two on Firsov's screening length, as in SDTrimSP's manual (Mutzke et al., report IPP 2019-02).", "numerical_checks": "A sample of 89 pairs was searched again, about twice as widely. Atoms with open d shells are the hardest to search, and there is one such atom in 39 of those pairs, and two in 14. Of the sample's 1845 distances, the second search was over 0.05 eV lower at 5 (at worst by 0.08 eV, for Mg–La at 2.2 Å, or 4% of its energy of 2.11 eV), and the first at 4 (at worst by 0.12 eV, for Br–Zr at 2 Å, or 7.1% of its energy of -1.67 eV). At 24 test geometries of 12 pairs, a much finer grid, exact integrals on the same density, and dropping fewer nearly dependent functions each moved r²SCAN's repulsion by at most 0.004 eV, and at most 0.7%.", "lab_check": "This sort of pair hasn't been checked against measurements, which we have only for pairs of noble gases. Pairs of noble gases missed our check against 26 curves of 14 pairs, which were fitted to the scattering of fast beams between 1954 and 1974, and mostly come from one review (Leonas, Sov. Phys. Usp. 15, 266 (1973)). At the middles of those curves, from 0.4 to 78 eV, r²SCAN's closest approach is off by a mean 5.4% (the mark was 5%, the signed mean is +3.7% and the worst 13%), CCSD(T)'s by 5.4% and the ZBL formula's by 9.7%. In its changes between pairs, of a mean 0.61 Å, r²SCAN is off by 21% (the mark was a third), with the right sign in 219 of the 222 over 0.1 Å.", "free_atoms_in_r²SCAN": {"Sc": {"spin": 1, "highest_filled_level_eV": -3.69}, "Xe": {"spin": 0, "highest_filled_level_eV": -8.59}}, "energies_eV": [{"distance_Å": 0.25, "r²SCAN": 11461.6, "LDA": 11433.8, "PBE0": 11457.3, "ωB97M-V": 11463.6, "Hartree–Fock": 11484.8, "ZBL": 11503.3, "Kr–C": 11102.4, "Molière": 11178.9}, {"distance_Å": 0.3, "r²SCAN": 7386.7, "LDA": 7366.6, "PBE0": 7383.5, "ωB97M-V": 7388.6, "Hartree–Fock": 7401.5, "ZBL": 7430.4, "Kr–C": 7200.5, "Molière": 7528.8}, {"distance_Å": 0.35, "r²SCAN": 4993.4, "LDA": 4975.9, "PBE0": 4990.9, "ωB97M-V": 4995.0, "Hartree–Fock": 5006.6, "ZBL": 5011.8, "Kr–C": 4864.8, "Molière": 5304.9}, {"distance_Å": 0.4, "r²SCAN": 3518.3, "LDA": 3502.4, "PBE0": 3516.0, "ωB97M-V": 3519.7, "Hartree–Fock": 3531.0, "MP2": 3525.2, "CCSD(T)": 3526.1, "ZBL": 3496.7, "Kr–C": 3391.5, "Molière": 3857.7}, {"distance_Å": 0.45, "r²SCAN": 2564.9, "LDA": 2550.9, "PBE0": 2563.3, "ωB97M-V": 2566.6, "Hartree–Fock": 2577.8, "MP2": 2571.9, "CCSD(T)": 2572.9, "ZBL": 2506.8, "Kr–C": 2424.7, "Molière": 2869.6}, {"distance_Å": 0.5, "r²SCAN": 1909.1, "LDA": 1897.0, "PBE0": 1907.9, "ωB97M-V": 1910.8, "Hartree–Fock": 1921.5, "MP2": 1915.8, "CCSD(T)": 1916.7, "ZBL": 1837.4, "Kr–C": 1770.2, "Molière": 2170.4}, {"distance_Å": 0.6, "r²SCAN": 1072.5, "LDA": 1063.4, "PBE0": 1071.7, "ωB97M-V": 1074.3, "Hartree–Fock": 1082.8, "MP2": 1077.2, "CCSD(T)": 1078.2, "ZBL": 1039.8, "Kr–C": 992.3, "Molière": 1286.2}, {"distance_Å": 0.7, "r²SCAN": 641.1, "LDA": 633.9, "PBE0": 641.1, "ωB97M-V": 643.2, "Hartree–Fock": 652.3, "MP2": 645.2, "CCSD(T)": 646.6, "ZBL": 620.0, "Kr–C": 586.2, "Molière": 787.3}, {"distance_Å": 0.8, "r²SCAN": 411.8, "LDA": 405.8, "PBE0": 412.1, "ωB97M-V": 413.9, "Hartree–Fock": 422.8, "MP2": 414.9, "CCSD(T)": 416.6, "ZBL": 384.4, "Kr–C": 360.0, "Molière": 492.6}, {"distance_Å": 0.9, "r²SCAN": 278.1, "LDA": 273.0, "PBE0": 278.3, "ωB97M-V": 279.9, "Hartree–Fock": 288.2, "MP2": 280.3, "CCSD(T)": 282.0, "ZBL": 245.6, "Kr–C": 227.6, "Molière": 313.4}, {"distance_Å": 1.0, "r²SCAN": 191.5, "LDA": 187.2, "PBE0": 191.9, "ωB97M-V": 193.3, "Hartree–Fock": 199.8, "MP2": 193.3, "CCSD(T)": 194.9, "ZBL": 160.8, "Kr–C": 147.1, "Molière": 201.8}, {"distance_Å": 1.1, "r²SCAN": 130.8, "LDA": 127.7, "PBE0": 131.3, "ωB97M-V": 132.6, "Hartree–Fock": 137.5, "MP2": 132.5, "CCSD(T)": 133.6, "ZBL": 107.6, "Kr–C": 96.72, "Molière": 131.3}, {"distance_Å": 1.2, "r²SCAN": 90.56, "LDA": 87.59, "PBE0": 90.97, "ωB97M-V": 92.1, "Hartree–Fock": 96.33, "MP2": 91.89, "CCSD(T)": 92.79, "ZBL": 73.36, "Kr–C": 64.4, "Molière": 86.18}, {"distance_Å": 1.3, "r²SCAN": 64.27, "LDA": 61.53, "PBE0": 64.52, "ωB97M-V": 65.57, "Hartree–Fock": 69.72, "MP2": 65.26, "CCSD(T)": 66.06, "ZBL": 50.87, "Kr–C": 43.32, "Molière": 56.94}, {"distance_Å": 1.4, "r²SCAN": 45.91, "LDA": 43.61, "PBE0": 46.15, "ωB97M-V": 47.11, "Hartree–Fock": 50.8, "MP2": 46.81, "CCSD(T)": 47.52, "ZBL": 35.83, "Kr–C": 29.38, "Molière": 37.85}, {"distance_Å": 1.5, "r²SCAN": 32.81, "LDA": 30.53, "PBE0": 32.92, "ωB97M-V": 33.55, "Hartree–Fock": 37.4, "MP2": 33.24, "CCSD(T)": 33.89, "ZBL": 25.6, "Kr–C": 20.06, "Molière": 25.29}, {"distance_Å": 1.6, "r²SCAN": 23.35, "LDA": 21.36, "PBE0": 23.47, "ωB97M-V": 24.01, "Hartree–Fock": 27.44, "MP2": 23.98, "CCSD(T)": 24.49, "ZBL": 18.54, "Kr–C": 13.76, "Molière": 16.97}, {"distance_Å": 1.8, "r²SCAN": 11.89, "LDA": 10.37, "PBE0": 12.02, "ωB97M-V": 12.41, "Hartree–Fock": 14.87, "MP2": 12.23, "CCSD(T)": 12.53, "ZBL": 10.06, "Kr–C": 6.569, "Molière": 7.728}, {"distance_Å": 2.0, "r²SCAN": 6.04, "LDA": 4.829, "PBE0": 6.101, "ωB97M-V": 6.38, "Hartree–Fock": 8.173, "MP2": 6.421, "CCSD(T)": 6.588, "ZBL": 5.679, "Kr–C": 3.178, "Molière": 3.564}, {"distance_Å": 2.2, "r²SCAN": 3.064, "LDA": 2.131, "PBE0": 3.106, "ωB97M-V": 3.292, "Hartree–Fock": 4.596, "MP2": 3.316, "CCSD(T)": 3.412, "ZBL": 3.308, "Kr–C": 1.554, "Molière": 1.66}, {"distance_Å": 2.4, "r²SCAN": 1.56, "LDA": 0.878, "PBE0": 1.623, "ωB97M-V": 1.743, "Hartree–Fock": 2.688, "MP2": 1.746, "CCSD(T)": 1.799, "ZBL": 1.975, "Kr–C": 0.767, "Molière": 0.78}, {"distance_Å": 2.6, "r²SCAN": 0.819, "LDA": 0.329, "PBE0": 0.895, "ωB97M-V": 0.977, "Hartree–Fock": 1.656, "MP2": 0.965, "CCSD(T)": 0.994, "ZBL": 1.201, "Kr–C": 0.381, "Molière": 0.369}, {"distance_Å": 2.8, "r²SCAN": 0.452, "LDA": 0.1, "PBE0": 0.531, "ωB97M-V": 0.587, "Hartree–Fock": 1.09, "MP2": 0.566, "CCSD(T)": 0.586, "ZBL": 0.742, "Kr–C": 0.19, "Molière": 0.175}, {"distance_Å": 3.0, "r²SCAN": 0.264, "LDA": 0.004, "PBE0": 0.333, "ωB97M-V": 0.371, "Hartree–Fock": 0.759, "MP2": 0.345, "CCSD(T)": 0.366, "ZBL": 0.463, "Kr–C": 0.096, "Molière": 0.084}, {"distance_Å": 3.25, "r²SCAN": 0.141, "LDA": -0.049, "PBE0": 0.19, "ωB97M-V": 0.208, "Hartree–Fock": 0.505, "MP2": 0.185, "CCSD(T)": 0.207, "ZBL": 0.26, "Kr–C": 0.041, "Molière": 0.034}, {"distance_Å": 3.5, "r²SCAN": 0.075, "LDA": -0.072, "PBE0": 0.104, "ωB97M-V": 0.106, "Hartree–Fock": 0.341, "MP2": 0.088, "CCSD(T)": 0.112, "ZBL": 0.147, "Kr–C": 0.017, "Molière": 0.014}, {"distance_Å": 3.75, "r²SCAN": 0.037, "LDA": -0.08, "PBE0": 0.052, "ωB97M-V": 0.042, "Hartree–Fock": 0.229, "MP2": 0.029, "CCSD(T)": 0.052, "ZBL": 0.084, "Kr–C": 0.007, "Molière": 0.005}], "closest_approach": {"about": "The turning point of a head-on collision with that energy in the centre-of-mass frame, by interpolating each method's energies.", "values": [{"energy_eV": 1, "distance_Å": {"r²SCAN": 2.536, "LDA": 2.371, "PBE0": 2.561, "ωB97M-V": 2.591, "Hartree–Fock": 2.845, "MP2": 2.587, "CCSD(T)": 2.598, "ZBL": 2.675, "Kr–C": 2.325, "Molière": 2.334}, "formulas'_errors_in_%_of_r²SCAN's_distance": {"ZBL": 5.5, "Kr–C": -8.4, "Molière": -8.0}, "of_the_methods_but_Hartree–Fock": {"spread_in_%_of_r²SCAN's_distance": 8.9, "against_ZBL": "all stop the atoms closer together"}}, {"energy_eV": 3, "distance_Å": {"r²SCAN": 2.206, "LDA": 2.118, "PBE0": 2.211, "ωB97M-V": 2.229, "Hartree–Fock": 2.357, "MP2": 2.231, "CCSD(T)": 2.24, "ZBL": 2.237, "Kr–C": 2.016, "Molière": 2.045}, "formulas'_errors_in_%_of_r²SCAN's_distance": {"ZBL": 1.4, "Kr–C": -8.6, "Molière": -7.3}, "of_the_methods_but_Hartree–Fock": {"spread_in_%_of_r²SCAN's_distance": 5.5, "against_ZBL": "they disagree on the sign"}}, {"energy_eV": 10, "distance_Å": {"r²SCAN": 1.851, "LDA": 1.81, "PBE0": 1.854, "ωB97M-V": 1.865, "Hartree–Fock": 1.932, "MP2": 1.862, "CCSD(T)": 1.87, "ZBL": 1.802, "Kr–C": 1.686, "Molière": 1.734}, "formulas'_errors_in_%_of_r²SCAN's_distance": {"ZBL": -2.7, "Kr–C": -8.9, "Molière": -6.3}, "of_the_methods_but_Hartree–Fock": {"spread_in_%_of_r²SCAN's_distance": 3.2, "against_ZBL": "all stop the atoms farther apart"}}, {"energy_eV": 30, "distance_Å": {"r²SCAN": 1.526, "LDA": 1.505, "PBE0": 1.527, "ωB97M-V": 1.533, "Hartree–Fock": 1.571, "MP2": 1.531, "CCSD(T)": 1.537, "ZBL": 1.452, "Kr–C": 1.395, "Molière": 1.457}, "formulas'_errors_in_%_of_r²SCAN's_distance": {"ZBL": -4.9, "Kr–C": -8.6, "Molière": -4.5}, "of_the_methods_but_Hartree–Fock": {"spread_in_%_of_r²SCAN's_distance": 2.1, "against_ZBL": "all stop the atoms farther apart"}}, {"energy_eV": 100, "distance_Å": {"r²SCAN": 1.172, "LDA": 1.164, "PBE0": 1.174, "ωB97M-V": 1.177, "Hartree–Fock": 1.189, "MP2": 1.176, "CCSD(T)": 1.179, "ZBL": 1.119, "Kr–C": 1.092, "Molière": 1.164}, "formulas'_errors_in_%_of_r²SCAN's_distance": {"ZBL": -4.6, "Kr–C": -6.9, "Molière": -0.7}, "of_the_methods_but_Hartree–Fock": {"spread_in_%_of_r²SCAN's_distance": 1.3, "against_ZBL": "all stop the atoms farther apart"}}, {"energy_eV": 300, "distance_Å": {"r²SCAN": 0.88, "LDA": 0.876, "PBE0": 0.88, "ωB97M-V": 0.882, "Hartree–Fock": 0.889, "MP2": 0.882, "CCSD(T)": 0.884, "ZBL": 0.855, "Kr–C": 0.839, "Molière": 0.91}, "formulas'_errors_in_%_of_r²SCAN's_distance": {"ZBL": -2.9, "Kr–C": -4.7, "Molière": 3.4}, "of_the_methods_but_Hartree–Fock": {"spread_in_%_of_r²SCAN's_distance": 0.9, "against_ZBL": "all stop the atoms farther apart"}}, {"energy_eV": 1000, "distance_Å": {"r²SCAN": 0.613, "LDA": 0.611, "PBE0": 0.613, "ωB97M-V": 0.613, "Hartree–Fock": 0.615, "MP2": 0.614, "CCSD(T)": 0.614, "ZBL": 0.607, "Kr–C": 0.599, "Molière": 0.651}, "formulas'_errors_in_%_of_r²SCAN's_distance": {"ZBL": -0.9, "Kr–C": -2.3, "Molière": 6.1}, "of_the_methods_but_Hartree–Fock": {"spread_in_%_of_r²SCAN's_distance": 0.4, "against_ZBL": "all stop the atoms farther apart"}}, {"energy_eV": 3000, "distance_Å": {"r²SCAN": 0.4247, "LDA": 0.4239, "PBE0": 0.4246, "ωB97M-V": 0.4248, "Hartree–Fock": 0.4254, "MP2": 0.4251, "CCSD(T)": 0.4252, "ZBL": 0.4226, "Kr–C": 0.4179, "Molière": 0.4423}, "formulas'_errors_in_%_of_r²SCAN's_distance": {"ZBL": -0.5, "Kr–C": -1.6, "Molière": 4.1}, "of_the_methods_but_Hartree–Fock": {"spread_in_%_of_r²SCAN's_distance": 0.3, "against_ZBL": "all stop the atoms farther apart"}}]}, "momentum_transfer_cross_section": {"about": "The classical scattering integral of 1 − cos θ over the impact area, at that energy in the centre-of-mass frame, by our own quadrature. A calculated curve counts only where it's positive, so the pair's attraction is left out. The nuclear stopping is the energy that the moving atom loses to one at rest, integrated over the impact area, and so is that area times half its loss in a head-on collision. It's for the elements' mean masses, and leaves out electronic stopping.", "values": [{"energy_eV": 100, "area_Å²": {"r²SCAN": 5.12, "LDA": 5.04, "PBE0": 5.13, "ωB97M-V": 5.16, "Hartree–Fock": 5.31, "MP2": 5.15, "CCSD(T)": 5.18, "ZBL": 4.61, "Kr–C": 4.36, "Molière": 4.89}, "formulas'_errors_in_%_of_r²SCAN's_area": {"ZBL": -10.0, "Kr–C": -14.8, "Molière": -4.5}, "nuclear_stopping": {"Sc on Xe": {"energy_in_the_laboratory_eV": 134, "eV_Å²": {"r²SCAN": 261.0, "ZBL": 235.0}}, "Xe on Sc": {"energy_in_the_laboratory_eV": 392, "eV_Å²": {"r²SCAN": 763.0, "ZBL": 686.0}}}}, {"energy_eV": 300, "area_Å²": {"r²SCAN": 3.01, "LDA": 2.97, "PBE0": 3.01, "ωB97M-V": 3.02, "Hartree–Fock": 3.07, "MP2": 3.02, "CCSD(T)": 3.03, "ZBL": 2.76, "Kr–C": 2.66, "Molière": 3.09}, "formulas'_errors_in_%_of_r²SCAN's_area": {"ZBL": -8.2, "Kr–C": -11.6, "Molière": 2.8}, "nuclear_stopping": {"Sc on Xe": {"energy_in_the_laboratory_eV": 403, "eV_Å²": {"r²SCAN": 460.0, "ZBL": 422.0}}, "Xe on Sc": {"energy_in_the_laboratory_eV": 1176, "eV_Å²": {"r²SCAN": 1340.0, "ZBL": 1230.0}}}}, {"energy_eV": 1000, "area_Å²": {"r²SCAN": 1.49, "LDA": 1.48, "PBE0": 1.49, "ωB97M-V": 1.49, "Hartree–Fock": 1.51, "MP2": 1.5, "CCSD(T)": 1.5, "ZBL": 1.45, "Kr–C": 1.41, "Molière": 1.67}, "formulas'_errors_in_%_of_r²SCAN's_area": {"ZBL": -2.7, "Kr–C": -5.6, "Molière": 12.0}, "nuclear_stopping": {"Sc on Xe": {"energy_in_the_laboratory_eV": 1342, "eV_Å²": {"r²SCAN": 760.0, "ZBL": 740.0}}, "Xe on Sc": {"energy_in_the_laboratory_eV": 3920, "eV_Å²": {"r²SCAN": 2220.0, "ZBL": 2160.0}}}}, {"energy_eV": 3000, "area_Å²": {"r²SCAN": 0.749, "LDA": 0.746, "PBE0": 0.748, "ωB97M-V": 0.749, "Hartree–Fock": 0.752, "MP2": 0.75, "CCSD(T)": 0.751, "ZBL": 0.735, "Kr–C": 0.717, "Molière": 0.83}, "formulas'_errors_in_%_of_r²SCAN's_area": {"ZBL": -1.9, "Kr–C": -4.2, "Molière": 10.8}, "nuclear_stopping": {"Sc on Xe": {"energy_in_the_laboratory_eV": 4027, "eV_Å²": {"r²SCAN": 1150.0, "ZBL": 1120.0}}, "Xe on Sc": {"energy_in_the_laboratory_eV": 11761, "eV_Å²": {"r²SCAN": 3350.0, "ZBL": 3280.0}}}}]}, "electronic_states": {"about": "In r²SCAN. The screening is the energy as a share of the bare nuclei's repulsion. The spin is the excess of electrons with one spin over those with the other, or 2S. Where S² is well over S(S + 1), the determinant mixes several spin states, and its spin needn't be the true ground state's. Other methods' spins are given where their lowest configuration's differs. A dipole is positive if the second atom's end is. The next configuration's energy is over the lowest's, and is given only where one that was run lies within 1 eV. It has to differ in its numbers of σ, π, δ or φ electrons, or of doubly filled orbitals.", "values": [{"distance_Å": 0.25, "screening": 0.175, "electrons": "29 σ, 30 π, 12 δ, 4 φ", "spin": 3, "S²": 3.76, "highest_filled_level_eV": -4.26, "dipole_D": 0.21, "starts_tried": 23}, {"distance_Å": 0.3, "screening": 0.136, "electrons": "29 σ, 32 π, 12 δ, 2 φ", "S²": 1.76, "highest_filled_level_eV": -5.65, "dipole_D": 0.72, "starts_tried": 18}, {"distance_Å": 0.35, "screening": 0.107, "electrons": "30 σ, 32 π, 12 δ, 1 φ", "S²": 1.38, "highest_filled_level_eV": -4.93, "dipole_D": 0.63, "next_configuration_eV": 0.29, "starts_tried": 22}, {"distance_Å": 0.4, "screening": 0.0862, "electrons": "31 σ, 32 π, 12 δ", "S²": 0.75, "highest_filled_level_eV": -4.85, "dipole_D": -2.02, "starts_tried": 14}, {"distance_Å": 0.45, "screening": 0.0707, "electrons": "31 σ, 32 π, 12 δ", "S²": 0.76, "highest_filled_level_eV": -4.86, "dipole_D": -1.99, "starts_tried": 10}, {"distance_Å": 0.5, "screening": 0.0585, "electrons": "31 σ, 32 π, 12 δ", "S²": 0.76, "highest_filled_level_eV": -4.2, "dipole_D": -1.47, "starts_tried": 8}, {"distance_Å": 0.6, "screening": 0.0394, "electrons": "31 σ, 32 π, 12 δ", "S²": 0.76, "highest_filled_level_eV": -3.47, "dipole_D": -1.51, "next_configuration_eV": 0.27, "starts_tried": 14}, {"distance_Å": 0.7, "screening": 0.0275, "electrons": "30 σ, 33 π, 12 δ", "S²": 0.75, "highest_filled_level_eV": -2.49, "dipole_D": -3.0, "starts_tried": 15}, {"distance_Å": 0.8, "screening": 0.0202, "electrons": "30 σ, 33 π, 12 δ", "S²": 0.75, "highest_filled_level_eV": -2.93, "dipole_D": -1.92, "starts_tried": 14}, {"distance_Å": 0.9, "screening": 0.0153, "electrons": "30 σ, 33 π, 12 δ", "S²": 0.76, "highest_filled_level_eV": -3.25, "dipole_D": -1.15, "next_configuration_eV": 0.88, "starts_tried": 14}, {"screening": 0.0117, "electrons": "30 σ, 34 π, 11 δ", "spin": 3, "S²": 3.76, "highest_filled_level_eV": -3.63, "dipole_D": 0.47, "spin_in_other_methods": {"Hartree–Fock": 5}, "next_configuration_eV": 0.27, "starts_tried": 21}, {"distance_Å": 1.1, "screening": 0.00881, "electrons": "31 σ, 34 π, 10 δ", "spin": 5, "S²": 8.76, "highest_filled_level_eV": -4.12, "dipole_D": 1.37, "next_configuration_eV": 0.9, "starts_tried": 19}, {"distance_Å": 1.2, "screening": 0.00665, "electrons": "31 σ, 34 π, 10 δ", "spin": 5, "S²": 8.76, "highest_filled_level_eV": -3.63, "dipole_D": 1.49, "spin_in_other_methods": {"LDA": 3, "ωB97M-V": 3, "MP2": 3, "CCSD(T)": 3}, "next_configuration_eV": 0.27, "starts_tried": 23}, {"distance_Å": 1.3, "screening": 0.00512, "electrons": "33 σ, 32 π, 10 δ", "spin": 3, "S²": 3.76, "highest_filled_level_eV": -3.4, "dipole_D": -0.08, "next_configuration_eV": 0.11, "starts_tried": 23}, {"distance_Å": 1.4, "screening": 0.00394, "electrons": "33 σ, 32 π, 10 δ", "spin": 3, "S²": 3.76, "highest_filled_level_eV": -2.8, "dipole_D": -1.24, "next_configuration_eV": 0.14, "starts_tried": 21}, {"distance_Å": 1.5, "screening": 0.00301, "electrons": "34 σ, 32 π, 9 δ", "S²": 0.76, "highest_filled_level_eV": -2.83, "dipole_D": -1.4, "spin_in_other_methods": {"Hartree–Fock": 3}, "next_configuration_eV": 0.25, "starts_tried": 23}, {"distance_Å": 1.6, "screening": 0.00229, "electrons": "34 σ, 32 π, 9 δ", "S²": 0.76, "highest_filled_level_eV": -2.57, "dipole_D": -0.92, "next_configuration_eV": 0.29, "starts_tried": 18}, {"distance_Å": 1.8, "screening": 0.00131, "electrons": "34 σ, 32 π, 9 δ", "S²": 0.78, "highest_filled_level_eV": -2.48, "dipole_D": 0.32, "next_configuration_eV": 0.15, "starts_tried": 21}, {"distance_Å": 2.0, "screening": 0.00074, "electrons": "34 σ, 32 π, 9 δ", "S²": 0.84, "highest_filled_level_eV": -2.64, "dipole_D": 1.86, "next_configuration_eV": 0.03, "starts_tried": 21}, {"distance_Å": 2.2, "screening": 0.000413, "electrons": "34 σ, 33 π, 8 δ", "S²": 1.19, "highest_filled_level_eV": -2.83, "dipole_D": 2.55, "next_configuration_eV": 0.01, "starts_tried": 18}, {"distance_Å": 2.4, "screening": 0.000229, "electrons": "34 σ, 33 π, 8 δ", "S²": 1.25, "highest_filled_level_eV": -2.95, "dipole_D": 3.06, "next_configuration_eV": 0.05, "starts_tried": 19}, {"distance_Å": 2.6, "screening": 0.00013, "electrons": "34 σ, 33 π, 8 δ", "S²": 1.28, "highest_filled_level_eV": -3.06, "dipole_D": 3.22, "next_configuration_eV": 0.07, "starts_tried": 19}, {"distance_Å": 2.8, "screening": 7.76e-05, "electrons": "34 σ, 33 π, 8 δ", "S²": 1.29, "highest_filled_level_eV": -3.17, "dipole_D": 3.1, "next_configuration_eV": 0.08, "starts_tried": 19}, {"distance_Å": 3.0, "screening": 4.86e-05, "electrons": "34 σ, 33 π, 8 δ", "S²": 1.29, "highest_filled_level_eV": -3.26, "dipole_D": 2.8, "next_configuration_eV": 0.09, "starts_tried": 20}, {"distance_Å": 3.25, "screening": 2.82e-05, "electrons": "34 σ, 33 π, 8 δ", "S²": 1.27, "highest_filled_level_eV": -3.37, "dipole_D": 2.26, "next_configuration_eV": 0.09, "starts_tried": 19}, {"distance_Å": 3.5, "screening": 1.61e-05, "electrons": "34 σ, 33 π, 8 δ", "S²": 1.25, "highest_filled_level_eV": -3.46, "dipole_D": 1.71, "next_configuration_eV": 0.08, "starts_tried": 20}, {"distance_Å": 3.75, "screening": 8.49e-06, "electrons": "34 σ, 33 π, 8 δ", "S²": 1.24, "highest_filled_level_eV": -3.53, "dipole_D": 1.22, "next_configuration_eV": 0.05, "starts_tried": 20}]}, "convergence_with_the_basis": [{"distance_Å": 0.45, "r²SCAN_eV": {"double_zeta": 2605.8, "triple_zeta": 2564.9, "quadruple_zeta": 2558.5}, "triple_over_quadruple_in_%": 0.3}, {"distance_Å": 0.9, "r²SCAN_eV": {"double_zeta": 286.2, "triple_zeta": 278.1, "quadruple_zeta": 276.9}, "triple_over_quadruple_in_%": 0.4}, {"distance_Å": 1.5, "r²SCAN_eV": {"double_zeta": 33.52, "triple_zeta": 32.81, "quadruple_zeta": 32.66}, "triple_over_quadruple_in_%": 0.4}, {"distance_Å": 2.2, "r²SCAN_eV": {"double_zeta": 3.102, "triple_zeta": 3.064, "quadruple_zeta": 3.05}, "triple_over_quadruple_in_%": 0.4}], "against_VASP": {"about": "How close VASP's PAW files can come. These are other runs than those above: r²SCAN without spin and with Fermi smearing of 0.3 eV, for the pair and its atoms, so that both codes treat spin and occupations alike. The values are free energies. VASP had its PBE-made files, a cubic box of 11 Å and the stated cutoff. Its error is against PySCF with all electrons, and includes those of its frozen cores, its overlapping spheres, its cutoff and its box, and that of PySCF's basis. The box's reached 3.5% in tests with Cs, at 3 eV. VASP's error is given as a percentage only where the all-electron repulsion is over 3 eV. A null is a run that didn't converge or finish, as VASP's may not where its spheres overlap far.", "values": [{"distance_Å": 0.9, "all_electrons_eV": 277.9, "VASP_eV": {"Sc and Xe at 400 eV": 143.8, "Sc_sv and Xe at 400 eV": 320.1, "Sc_sv_GW and Xe_sv_GW at 900 eV": 311.9}, "error_in_%": {"Sc and Xe at 400 eV": -48.3, "Sc_sv and Xe at 400 eV": 15.2, "Sc_sv_GW and Xe_sv_GW at 900 eV": 12.2}}, {"distance_Å": 1.0, "all_electrons_eV": 191.5, "VASP_eV": {"Sc and Xe at 400 eV": 112.7, "Sc_sv and Xe at 400 eV": 224.2, "Sc_sv_GW and Xe_sv_GW at 900 eV": 201.8}, "error_in_%": {"Sc and Xe at 400 eV": -41.2, "Sc_sv and Xe at 400 eV": 17.0, "Sc_sv_GW and Xe_sv_GW at 900 eV": 5.3}}, {"distance_Å": 1.1, "all_electrons_eV": 132.0, "VASP_eV": {"Sc and Xe at 400 eV": 89.87, "Sc_sv and Xe at 400 eV": 157.0, "Sc_sv_GW and Xe_sv_GW at 900 eV": 135.2}, "error_in_%": {"Sc and Xe at 400 eV": -31.9, "Sc_sv and Xe at 400 eV": 19.0, "Sc_sv_GW and Xe_sv_GW at 900 eV": 2.4}}, {"distance_Å": 1.2, "all_electrons_eV": 91.12, "VASP_eV": {"Sc and Xe at 400 eV": 72.67, "Sc_sv and Xe at 400 eV": 110.8, "Sc_sv_GW and Xe_sv_GW at 900 eV": 93.34}, "error_in_%": {"Sc and Xe at 400 eV": -20.2, "Sc_sv and Xe at 400 eV": 21.6, "Sc_sv_GW and Xe_sv_GW at 900 eV": 2.4}}, {"distance_Å": 1.3, "all_electrons_eV": 64.59, "VASP_eV": {"Sc and Xe at 400 eV": 58.99, "Sc_sv and Xe at 400 eV": 78.63, "Sc_sv_GW and Xe_sv_GW at 900 eV": 65.86}, "error_in_%": {"Sc and Xe at 400 eV": -8.7, "Sc_sv and Xe at 400 eV": 21.7, "Sc_sv_GW and Xe_sv_GW at 900 eV": 2.0}}, {"distance_Å": 1.4, "all_electrons_eV": 46.1, "VASP_eV": {"Sc and Xe at 400 eV": 46.51, "Sc_sv and Xe at 400 eV": 55.19, "Sc_sv_GW and Xe_sv_GW at 900 eV": 46.56}, "error_in_%": {"Sc and Xe at 400 eV": 0.9, "Sc_sv and Xe at 400 eV": 19.7, "Sc_sv_GW and Xe_sv_GW at 900 eV": 1.0}}, {"distance_Å": 1.5, "all_electrons_eV": 32.65, "VASP_eV": {"Sc and Xe at 400 eV": 35.16, "Sc_sv and Xe at 400 eV": 38.42, "Sc_sv_GW and Xe_sv_GW at 900 eV": 32.74}, "error_in_%": {"Sc and Xe at 400 eV": 7.7, "Sc_sv and Xe at 400 eV": 17.7, "Sc_sv_GW and Xe_sv_GW at 900 eV": 0.3}}, {"distance_Å": 1.6, "all_electrons_eV": 23.15, "VASP_eV": {"Sc and Xe at 400 eV": 25.83, "Sc_sv and Xe at 400 eV": 26.68, "Sc_sv_GW and Xe_sv_GW at 900 eV": 23.11}, "error_in_%": {"Sc and Xe at 400 eV": 11.6, "Sc_sv and Xe at 400 eV": 15.3, "Sc_sv_GW and Xe_sv_GW at 900 eV": -0.2}}, {"distance_Å": 1.8, "all_electrons_eV": 11.63, "VASP_eV": {"Sc and Xe at 400 eV": 13.13, "Sc_sv and Xe at 400 eV": 12.88, "Sc_sv_GW and Xe_sv_GW at 900 eV": 11.57}, "error_in_%": {"Sc and Xe at 400 eV": 12.9, "Sc_sv and Xe at 400 eV": 10.7, "Sc_sv_GW and Xe_sv_GW at 900 eV": -0.5}}, {"distance_Å": 2.0, "all_electrons_eV": 5.785, "VASP_eV": {"Sc and Xe at 400 eV": 6.353, "Sc_sv and Xe at 400 eV": 6.257, "Sc_sv_GW and Xe_sv_GW at 900 eV": 5.743}, "error_in_%": {"Sc and Xe at 400 eV": 9.8, "Sc_sv and Xe at 400 eV": 8.2, "Sc_sv_GW and Xe_sv_GW at 900 eV": -0.7}}, {"distance_Å": 2.2, "all_electrons_eV": 2.85, "VASP_eV": {"Sc and Xe at 400 eV": 3.006, "Sc_sv and Xe at 400 eV": 3.051, "Sc_sv_GW and Xe_sv_GW at 900 eV": 2.823}}]}, "run_times": ["a free atom's levels in PySCF, in r²SCAN and then Hartree–Fock, to choose its frozen core, 2 runs (1 atoms): 4 to 15 s each on 16 vCPUs (AMD EPYC).", "all-electron runs of a free atom in PySCF: a search of its configurations in r²SCAN, and then LDA, PBE0, ωB97M-V, Hartree–Fock, MP2 and CCSD(T), 2 runs (1 atoms): 33 to 42 s each on 16 vCPUs (AMD EPYC).", "all-electron runs of the pair at each distance in PySCF: a search of its configurations in r²SCAN, and then LDA, PBE0, ωB97M-V, Hartree–Fock, MP2 and CCSD(T) (2 atoms): 6,266 s on 32 vCPUs (Intel Xeon).", "a search of the pair's configurations, in all-electron Hartree–Fock in PySCF (2 atoms): 3,088 s on 16 vCPUs (Intel Xeon).", "all-electron runs of a free atom in PySCF, from each high-spin filling of its s and d orbitals: r²SCAN, LDA, PBE0, ωB97M-V, Hartree–Fock, MP2 and CCSD(T) (1 atoms): 57 s on 16 vCPUs (AMD EPYC).", "all-electron r²SCAN single points without spin in PySCF, of the pair and its atoms (2 atoms): 111 s on 16 vCPUs (AMD EPYC)."]}